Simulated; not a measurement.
{"formula": "Hf2Zr4C3S3", "space_group": "C2/c", "property": "plasma frequency and Fermi velocity", "method": {"name": "r²SCAN", "program": "The DFT code and BoltzTraP2 26.3.1", "known_error": "In our tests on 28 metals, its plasma frequencies missed the measured ones by 13% in the median and were mostly too high, most of all in the magnets Fe and FeSn, at 1.7 and 2.6 times the measured."}, "notes": ["BoltzTraP2 interpolated the bands from 9440 irreducible k-points. The sums over the Fermi surface are at 300 K, without spin–orbit coupling. The plasma frequency is Drude's, unscreened. All electrons are taken to have one mean free path λ, which isn't calculated. Correlations that make electrons heavier are left out."], "values": {"plasma_frequency_eV": 3.15, "rms_fermi_velocity_1e5_m_per_s": 5.97, "resistivity_times_mean_free_path_1e-16_ohm_m2": 30.9, "lowest_plasma_frequency_eV": 2.18, "highest_plasma_frequency_eV": 3.54, "resistivity_times_mean_free_path_along_best_axis_1e-16_ohm_m2": 24.7, "resistivity_times_mean_free_path_along_worst_axis_1e-16_ohm_m2": 60.7}, "structure": {"cell": {"a": 10.235, "b": 5.911, "c": 12.606, "beta": 105.69}, "sites": [["Hf", "8f", 0.0509, 0.0838, 0.9011], ["Zr", "8f", 0.1168, 0.4178, 0.1005], ["Zr", "8f", 0.216, 0.4161, 0.3995], ["C", "4c", 0.25, 0.25, 0], ["C", "8f", 0.0817, 0.2452, 0.5], ["S", "4e", 0, 0.5883, 0.25], ["S", "8f", 0.1642, 0.081, 0.2498]], "relaxed_in": "r²SCAN", "starting_structure": "a calculated one from the Open Quantum Materials Database"}, "ground_state": {"method": "r²SCAN", "program": "dft", "energy_above_hull_meV_per_atom": 1, "magnetic_order": "none"}, "notes_on_the_results": {"notes": ["The plasma frequency is 3.54 eV along b, 3.54 along a and 2.18 normal to the ab plane, with a root mean square of 3.15. On their own k-mesh, these sums have 0.16 states per eV and atom at the Fermi level.", "The resistivity times λ is 24.7 × 10⁻¹⁶ Ω m² along b, 25.0 along a and 60.7 normal to the ab plane, with a harmonic mean of 30.9."]}, "run_times": {"this_property": ["r²SCAN single point with band energies, 24 runs (24 atoms, 144 k-points): from 18 s (bands at 61 k-points) to 4.6 min (bands at 944 k-points) on 16 vCPUs, summing to 42 min.", "BoltzTraP2, band interpolation and Boltzmann transport, 4 runs (24 atoms, 10 bands): from 4 s (61 irreducible k-points) to 13 s (1,145 irreducible k-points) on 4 vCPUs (AMD EPYC), summing to 28 s.", "BoltzTraP2, band interpolation and Boltzmann transport, 2 runs (24 atoms, 10 bands): 27 s (3,349 irreducible k-points) and 4.5 min (9,440 irreducible k-points) on 32 vCPUs (AMD EPYC).", "Together these used 14 vCPU-hours."]}}